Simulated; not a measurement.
{"formula": "CeO2", "space_group": "Fm-3m", "property": "relaxed structure and ground state", "method": {"name": "r²SCANh", "program": "dft", "in_general": "The crystal is relaxed with density functional theory in a plane-wave PAW code, using r²SCANh, a hybrid of r²SCAN with a tenth of exact exchange, with spin. DFT starts from a learned potential's guess (PET-MAD or PET-OMat) where that lies near the starting structure, and from the starting structure too where the guess goes far. A few collinear magnetic orders are tried wherever a moment survives, and the relaxation keeps the starting symmetry unless such an order lowers it. All this is at 0 K, for perfectly ordered crystals, without zero-point energy, spin–orbit coupling, a Hubbard U or long-range dispersion forces. Here r²SCAN relaxes each crystal first and searches its magnetic orders. r²SCANh then relaxes it again on a coarser k-mesh, and its energy is corrected to the usual mesh by the change that r²SCAN shows between the two. That leaves an error of about 2 meV per atom in an insulator, and up to 20 in a metal. Where both functionals give a crystal no moments and a gap of over 0.15 eV, and r²SCAN shows that the coarser mesh displaces its structure, that is corrected in the same way.", "caveats": ["Elemental Ce has several states of the f electrons in r²SCANh, and we haven't checked that the lowest is found. So a formation energy is less sure than usual."]}, "notes": ["Elemental Ce has several states of the f electrons in r²SCANh, and we haven't checked that the lowest is found. So a formation energy is less sure than usual."], "structure": {"cell": {"a": 5.416}, "sites": [["Ce", "4a", 0, 0, 0], ["O", "8c", 0.25, 0.25, 0.25]], "relaxed_in": "r²SCANh", "starting_structure": "a measured one from the Crystallography Open Database", "before_relaxation": {"space_group": "Fm-3m", "cell": {"a": 5.41}, "sites": [["Ce", "4a", 0, 0, 0], ["O", "8c", 0.25, 0.25, 0.25]]}}, "values": {"volume_Å3_per_atom": 13.24, "density_g_per_cm3": 7.2, "formation_energy_eV_per_atom": -3.728, "band_gap_eV": 3.13, "least_direct_gap_eV": 3.26, "magnetic_order": "none"}, "measured": ["Measured at 295 K: a = 5.410 Å (Artini et al., Inorganic Chemistry, 2015; COD 4343161). The relaxed volume is 0.3% larger."], "notes_on_the_results": {"notes": ["Relaxed CeO₂: space group Fm-3m, 3 atoms in the primitive cell, 13.24 Å³ per atom, 7.20 g/cm³", "Neighbours: Ce has 8 O at 2.35 Å [CeO₈ cube]. O has 4 Ce at 2.35 Å. The shortest Ce–Ce distance is 3.83 Å.", "Formation energy: −3.728 eV per atom, from double hcp Ce (space group P6_3/mmc, ferrimagnetic in the lowest state that our search found in r²SCANh; r²SCANh puts this form 228 meV per atom lower than fcc Ce) and O₂ molecules.", "Magnetism: no moments.", "r²SCAN had relaxed the crystal to 13.40 Å³ per atom.", "Band gap (r²SCANh): 3.13 eV, indirect, from a point near k = (0.53, 0.53, 0) to L. The least direct gap is 3.26 eV, at a point near k = (0.56, 0.56, 0). On this structure r²SCAN's gap is 2.24 eV, and its least direct gap is 2.34 eV. Here k is in the reciprocal axes of the conventional cell."]}, "run_times": {"this_calculation": ["r²SCAN single point, 4 runs (3 atoms): from 1 s (5×5×5 k-mesh) to 3 s (6×6×6 k-mesh, spin-polarised) on 4 vCPUs (Intel Xeon), summing to 8 s.", "r²SCAN relaxation (3 atoms, 6×6×6 k-mesh, 4 steps): 3 s on 4 vCPUs (AMD EPYC 9R45).", "r²SCANh relaxation (3 atoms, 5×5×5 k-mesh, 4 steps): 40 s on 16 vCPUs (Intel Xeon).", "r²SCAN single point with band energies, 2 runs (3 atoms, 6×6×6 k-mesh): 1 s (bands at 22 k-points) and 2 s (bands at 69 k-points) on 4 vCPUs (Intel Xeon).", "r²SCANh single point with band energies (3 atoms, 6×6×6 k-mesh, bands at 4 k-points): 87 s on 16 vCPUs (Intel Xeon).", "Together these used 35 vCPU-minutes."]}}